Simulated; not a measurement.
{"formula": "TiTcIrSn", "space_group": "F-43m", "property": "band gap", "method": {"name": "HSE06, without phonons or spin–orbit coupling, but for the values that name the coupling", "program": "dft", "known_error": "In our tests on nine compounds of Pd, Pt or Ir without moments, none an oxide, fluoride or chloride, HSE06 missed the measured gap by 0.3 eV on average, either way."}, "notes": ["In our tests on eight semiconductors of Ru or Ir, HSE06's gaps were 0.3 eV wider than measured on average, and r²SCAN's were the nearer in six.", "The change that spin–orbit coupling makes to the gap is from HSE06 made self-consistent with it."], "structure": {"cell": {"a": 6.303}, "sites": [["Ti", "4a", 0, 0, 0], ["Tc", "4c", 0.25, 0.25, 0.25], ["Ir", "4d", 0.75, 0.75, 0.75], ["Sn", "4b", 0.5, 0.5, 0.5]], "relaxed_in": "r²SCAN", "starting_structure": "a calculated one from the Alexandria database"}, "values": {"band_gap_eV": 0.79, "gap_type": "indirect", "valence_top_at": "Γ", "conduction_bottom_at": "X", "least_direct_gap_eV": 0.95, "least_direct_gap_at": "Γ", "band_gap_with_spin_orbit_eV": 0.79, "least_direct_gap_with_spin_orbit_eV": 0.97}, "ground_state": {"method": "r²SCAN", "program": "dft", "energy_above_hull_meV_per_atom": 0, "band_gap_eV": 0.16, "band_gap_with_spin_orbit_eV": 0.17, "magnetic_order": "none"}, "notes_on_the_results": {"notes": ["The coupling changes the ground state's gap by at most a third, and on average narrows its direct gaps by under a third of the least one, so the bands are taken not to be inverted by it."]}, "run_times": {"this_property": ["HSE06 single point with band energies, 2 runs (4 atoms, 6×6×6 k-mesh): 15 s (bands at 1 k-point) and 19 s (bands at 2 k-points) on 16 vCPUs (Intel Xeon).", "HSE06+SOC single point with band energies, 3 runs (4 atoms, 6×6×6 k-mesh): from 91 s (bands at 1 k-point) to 2.6 min (bands at 11 k-points) on 16 vCPUs (Intel Xeon), summing to 6.5 min.", "Together these used 1.9 vCPU-hours."]}}